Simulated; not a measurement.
{"formula": "K4Np3TiS8", "space_group": "R-3m", "property": "relaxed structure and formation energy", "method": {"name": "r²SCAN+rVV10", "program": "dft", "known_error": "On compounds of Pa to Cm in our tests, with or without rVV10, it missed over 50 measured formation enthalpies by 0.07 to 0.08 eV per atom and 147 volumes by 2.2% on average."}, "notes": ["A learned potential took the relaxation's first steps, and DFT finished it. No distortion of lower symmetry was looked for, except any that an order of spins or orbitals brings, so the crystal may be unstable against one.", "The values with spin–orbit coupling rest on a further run, with no atom moved and the spins started along c. All the others leave it out. With Pa to Cm we haven't tested the coupling's effect on the formation energy against measurement, and it can differ much between functionals and between programs.", "The hull is built from a list of measured and predicted phases of these elements, in the same method. Most of those were relaxed by a learned potential and then loosely by DFT, which in a few left the potential's cell as it was.", "In our tests the cohesive energies of 22 transition metals missed by 0.4 eV per atom on average, and a compound carries its elements' errors in proportion.", "In our tests the cohesive energies of Th to Cm missed by up to 1 eV per atom.", "A label such as K1 counts that element's sites, in the structure's order.", "The formation energy is relative to bcc K, α-Np, ω-Ti (lower in r²SCAN+rVV10 than its usual form) and orthorhombic S₈.", "Our list of phases has no other structure of this formula, so none was compared.", "A partly filled 5f shell has several states in r²SCAN, and a calculation can end in one that is up to 0.1 eV per atom above the lowest, with another gap and another ranking of the magnetic orders.", "The moments on neptunium are the spins alone, without the orbital moment, which opposes the spin and is usually as large or larger. The real moments on neptunium, and their order, may be quite different, or they may vanish.", "Neptunium has no stable isotope, so this crystal is radioactive.", "r²SCAN+rVV10 can give a metal moments that are too large, or that the real one lacks, and can choose the wrong order."], "caution": "Some of these results are doubtful; see the notes after them.", "values": {"formation_energy_eV_per_atom": -1.828, "energy_above_hull_meV_per_atom": 37, "cohesive_energy_eV_per_atom": 4.83, "band_gap_eV": 0.0, "states_at_fermi_level_per_eV_per_atom": 0.16, "unenhanced_sommerfeld_coefficient_mJ_per_K2_per_mol_of_atoms": 0.37, "density_g_per_cm3": 4.78, "volume_Å3_per_atom": 25.47, "magnetic_order": "ferromagnetic", "kind_of_order_is_decided_in_this_method": false, "net_moment_μB_per_formula_unit": 13.0, "formation_energy_with_spin_orbit_eV_per_atom": -1.801, "band_gap_with_spin_orbit_eV": 0.0, "states_at_fermi_level_with_spin_orbit_per_eV_per_atom": 0.15, "dimensions_of_bonding": 3, "is_polar": false, "nearest_neighbours_Å": {"Ti–S": 2.63, "Np–S": 2.79, "K–S": 3.13}, "neighbours": {"K1": "6 S at 3.28 Å [KS₆ octahedron, angles 81 to 99°]", "K2": "6 S (2 at 3.13 and 4 at 3.14 Å) [KS₆ octahedron, angles 74 to 106°]", "Np": "6 S (2 at 2.79 and 4 at 2.80 Å) [NpS₆ octahedron, angles 81 to 99°]", "Ti": "6 S at 2.63 Å [TiS₆ octahedron]", "S1": "3 Np at 2.79 Å and 3 K at 3.13 Å", "S2": "1 Ti at 2.63 Å, 2 Np at 2.80 Å and 3 K (2 at 3.14 and 1 at 3.28 Å)"}, "lowest_mixture_of_other_formulas": [{"formula": "KNpS2", "space_group": "R-3m", "share_of_atoms": 0.75, "formation_energy_eV_per_atom": -1.941, "structure_is_from": "Alexandria"}, {"formula": "KTi6S8", "space_group": "P-3", "share_of_atoms": 0.104, "formation_energy_eV_per_atom": -1.707, "structure_is_by_analogy": true}, {"formula": "K2TiS3", "space_group": "C2/c", "share_of_atoms": 0.083, "formation_energy_eV_per_atom": -1.601, "structure_is_from": "the Materials Project"}, {"formula": "K4TiS4", "space_group": "P-43n", "share_of_atoms": 0.062, "formation_energy_eV_per_atom": -1.569, "structure_is_by_analogy": true}], "energy_above_that_mixture_meV_per_atom": 37}, "structure": {"cell": {"a": 8.04, "c": 21.837}, "sites": [["K", "3a", 0, 0, 0], ["K", "9e", 0.5, 0, 0], ["Np", "9d", 0.5, 0, 0.5], ["Ti", "3b", 0, 0, 0.5], ["S", "6c", 0, 0, 0.2373], ["S", "18h", 0.1571, 0.8429, 0.5669]], "relaxed_in": "r²SCAN+rVV10", "before_relaxation": {"source": "a calculated one from the Alexandria database", "space_group": "R-3m", "cell": {"a": 7.94, "c": 22.142}, "sites": [["K", "3a", 0, 0, 0], ["K", "9e", 0.5, 0, 0], ["Np", "9d", 0.5, 0, 0.5], ["Ti", "3b", 0, 0, 0.5], ["S", "6c", 0, 0, 0.2351], ["S", "18h", 0.1589, 0.8411, 0.5654]]}}, "notes_on_the_results": {"notes": ["The states at the Fermi level are averaged over about 0.1 eV. Its bands overlap so little that this average may be what gives it most of them, so they and the Sommerfeld coefficient are only rough.", "Through its 6 S, Np shares edges with 4 Np and 2 Ti. Through its 6 S, Ti shares edges with 6 Np. That count leaves out K.", "The magnetic order is undecided, since an order that lay near or below parallel spins in rougher runs has no final run on this structure.", "A distortion to a lower symmetry shifts atoms by up to 0.03 Å, which is averaged out in the structure that is given. Before that averaging, Ti has 6 S (4 at 2.62 and 2 at 2.66 Å).", "It has no gap, as the valence and conduction bands overlap, by at least 0.12 eV. r²SCAN puts the filled 5f levels of neptunium too high and the empty ones too low, which can close a gap, and then makes its magnetic order unreliable.", "With spin–orbit coupling it has no gap, as the valence and conduction bands, of both spins together, touch. Without it there is none, as they overlap by at least 0.12 eV.", "Its bands, in r²SCAN+rVV10, touch or overlap only slightly, and that functional can close a real gap."]}, "run_times": {"relaxation_and_ground_state": ["The learned potential PET-OMat, first guess at the structure, which DFT may not use (16 atoms): 14 s on 4 vCPUs (Intel Xeon).", "r²SCAN+rVV10 single point (16 atoms, 3×3×3 k-mesh, spin-polarised): 3.3 min on 4 vCPUs (Intel Xeon).", "r²SCAN+rVV10 single point, 19 runs (spin-polarised): from 49 s (16 atoms, 108 k-points, light settings) to 15 min (16 atoms, 784 k-points) on 16 vCPUs (Intel Xeon), summing to 75 min.", "r²SCAN+rVV10 relaxation, 3 runs (16 atoms, spin-polarised): from 3.8 min (100 k-points, 7 steps) to 36 min (784 k-points, 6 steps) on 16 vCPUs (Intel Xeon), summing to 45 min.", "r²SCAN+rVV10 single point with band energies, with its SCF unconverged (16 atoms, 784 k-points, bands at 150 k-points, spin-polarised): 25 min on 16 vCPUs (Intel Xeon).", "r²SCAN+rVV10 single point with band energies, 5 runs (16 atoms, 784 k-points, spin-polarised): from 17 min to 34 min (both of those: bands at 150 k-points) on 32 vCPUs, summing to 1.8 h.", "r²SCAN+rVV10 single point with density of states (16 atoms, 48 k-points, 384-point k-mesh for the density of states, spin-polarised): 4.5 min on 16 vCPUs (Intel Xeon).", "r²SCAN+rVV10+SOC single point with density of states (16 atoms, 48 k-points, 384-point k-mesh for the density of states): 32 min on 32 vCPUs (Intel Xeon).", "r²SCAN+rVV10+SOC single point with band energies (16 atoms, 48 k-points, bands at 17 k-points): 44 min on 32 vCPUs (Intel Xeon).", "Together these used 139 vCPU-hours."]}}